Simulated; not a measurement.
{"formula": "AgAs2", "space_group": "P2_1/c", "property": "Bader charges", "method": {"name": "r²SCAN, with Bader's analysis of the density", "program": "our DFT code", "known_error": "In our tests on over 100 crystals, our DFT code's and VASP's mean charges of an element differed by 0.01 e in the median, and by about 0.3 e at most, in perchlorates, where our DFT code's match a calculation with all the electrons."}, "notes": ["Sites are numbered by element in the order of the structure's list, and are given only where an element's atoms differ by 0.05 e or more.", "A Bader charge is not an oxidation state: in a salt it's usually smaller, and in an alloy it also counts how the atoms share the space.", "Our own script averages the atoms' charges, and gives any maximum of the density on a bond between two like atoms of a non-metal or metalloid to those atoms."], "values": {"mean_charges_e": {"Ag": 0.16, "As": -0.08}, "charges_of_unlike_sites_e": {"As1": -0.16, "As2": 0.01}, "mean_basin_volumes_Å3": {"Ag": 22.4, "As": 23.1}}, "structure": {"cell": {"a": 6.414, "b": 5.491, "c": 8.444, "beta": 112.67}, "sites": [["Ag", "4e", 0.152, 0.0236, 0.4173], ["As", "4e", 0.2544, 0.7284, 0.7], ["As", "4e", 0.4022, 0.1071, 0.0803]], "relaxed_in": "r²SCAN", "starting_structure": "a calculated one from the Alexandria database"}, "ground_state": {"method": "r²SCAN", "program": "our DFT code", "energy_above_hull_meV_per_atom": 33, "magnetic_order": "none"}, "notes_on_the_results": {"notes": ["The remaining notes are on the crystal's structure and ground state.", "At its size, the gap in r²SCAN is typically 20 to 40% too narrow, by our tests, and can be under half the real one."]}, "run_times": {"this_property": ["Our DFT code, r²SCAN single point with Bader charges (12 atoms, 150 k-points): 38 s on 4 vCPUs (AMD EPYC)."]}}